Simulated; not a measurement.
{"formula": "MgAl2O4", "space_group": "Fd-3m", "property": "the optical frequencies, with the atoms that move in each", "method": {"name": "lattice dynamics at Γ, starting from the crystal as relaxed in PBE", "program": "our DFT code", "run_in": "PBE", "as_run": ["Our DFT code calculated the vibrations at Γ by perturbation theory in PBE, for the relaxed crystal."], "in_general": "The harmonic frequencies at the zone centre of the primitive cell are calculated in the ground state's own method and magnetic order, for a metal or an insulator. They leave out the longitudinal shift, anharmonicity and the rest of the zone, so they can't show that a crystal is stable. Against 15 or more crystals' measurements, r²SCAN's and HSE06's highest frequency was typically 2 or 3% off, more if soft. Our DFT code gives the force constants, or VASP the forces on displaced atoms, from which our own scripts take them. The scripts impose the crystal's symmetry and the acoustic sum rule, and find the modes."}, "notes": ["Our DFT code calculated the vibrations at Γ by perturbation theory in PBE, for the relaxed crystal."], "structure": {"origin_choice": 2, "cell": {"a": 8.169}, "sites": [["Mg", "8a", 0.125, 0.125, 0.125], ["Al", "16d", 0.5, 0.5, 0.5], ["O", "32e", 0.2635, 0.2635, 0.2635]], "relaxed_in": "PBE", "starting_structure": "a measured one from the Crystallography Open Database"}, "values": {"lowest_optical_vibration_at_Γ_in_cm⁻¹": 253, "highest_vibration_at_Γ_without_the_longitudinal_shift_in_cm⁻¹": 732}, "notes_on_the_results": {"notes": ["Optical vibrations at Γ in cm⁻¹, each with the element that has the largest share of its kinetic energy: 253 (×3, 82% Al), 295 (×3, 51% Mg), 301 (×3, 70% Mg), 323 (×3, 100% O), 371 (×2, 100% Al), 384 (×2, 100% O), 430 (×3, 82% O), 447 (×3, 51% Al), 530 (×3, 76% O), 557 (×3, 42% Al), 572 (×2, 100% O), 631 (99% Al), 636 (×3, 94% O), 643 (×3, 57% O), 718 (99% O), 732 (100% O). In a polar crystal these are the transverse frequencies.", "Each element's frequency in cm⁻¹, if one of its atoms moved in every primitive cell, all in step, with the other atoms held, as a root mean square over sites and directions: Mg 383, Al 430 and O 500. The root mean square of all the frequencies at Γ, with the three acoustic ones as zero, is 465 cm⁻¹."]}, "run_times": {"this_calculation": ["Our DFT code, PBE DFPT Γ-point phonons with their ground state (14 atoms, 4×4×4 k-mesh): 24 s on 4 vCPUs (Intel Xeon)."]}}